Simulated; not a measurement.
{"formula": "Hf2ZrTaCo8", "space_group": "R3m", "property": "plasma frequency and Fermi velocity", "method": {"name": "r²SCAN", "program": "The DFT code and BoltzTraP2 26.3.1", "known_error": "In our tests on 28 metals, its plasma frequencies missed the measured ones by 13% in the median and were mostly too high, most of all in the magnets Fe and FeSn, at 1.7 and 2.6 times the measured."}, "notes": ["BoltzTraP2 interpolated the bands from 396 irreducible k-points. The sums over the Fermi surface are at 300 K, without spin–orbit coupling. The plasma frequency is Drude's, unscreened. All electrons are taken to have one mean free path λ, which isn't calculated. Correlations that make electrons heavier are left out.", "These are the figures of the magnetic order that is given, and can change much with that order.", "The remaining notes are on the crystal's structure and ground state.", "r²SCAN puts the magnetic metals Cr, Fe and Co too low in energy beside many of their compounds, so one that has been made can seem unstable, most of all where that element is among its competing phases.", "r²SCAN can give a metal moments that are too large, or that the real one lacks, and can choose the wrong order."], "structure": {"cell": {"a": 4.859, "c": 23.76}, "sites": [["Hf", "3a", 0, 0, 0], ["Hf", "3a", 0, 0, 0.377], ["Zr", "3a", 0, 0, 0.5036], ["Ta", "3a", 0, 0, 0.8754], ["Co", "3a", 0, 0, 0.1897], ["Co", "3a", 0, 0, 0.6894], ["Co", "9b", 0.1664, 0.8336, 0.773], ["Co", "9b", 0.1667, 0.8333, 0.2725]], "relaxed_in": "r²SCAN", "starting_structure": "a calculated one, made by putting other elements into a structure from the Materials Project or the Crystallography Open Database and relaxing it with the learned potential PET-OMat"}, "values": {"plasma_frequency_eV": 2.57, "rms_fermi_velocity_1e5_m_per_s": 2.3, "resistivity_times_mean_free_path_1e-16_ohm_m2": 18.5, "lowest_plasma_frequency_eV": 2.21, "highest_plasma_frequency_eV": 2.73, "resistivity_times_mean_free_path_along_best_axis_1e-16_ohm_m2": 16.3, "resistivity_times_mean_free_path_along_worst_axis_1e-16_ohm_m2": 25.0, "spin_polarisation_of_current_percent": 32}, "ground_state": {"method": "r²SCAN", "program": "dft", "energy_above_hull_meV_per_atom": 63, "magnetic_order": "ferromagnetic"}, "notes_on_the_results": {"notes": ["The plasma frequency is 2.73 eV in the ab plane and 2.21 along c, with a root mean square of 2.57.", "The resistivity times λ is 16.3 × 10⁻¹⁶ Ω m² in the ab plane and 25.0 along c, with a harmonic mean of 18.5.", "The mean plasma frequency is 2.08 eV for the majority spin and 1.50 eV for the minority spin, which add in squares. In these sums the two spins have 0.43 and 0.21 states per eV and atom, with root-mean-square velocities of 2.27 and 2.37 × 10⁵ m/s. With one relaxation time, the current's spin polarisation is 32%, in favour of the majority spin."]}, "run_times": {"this_property": ["r²SCAN single point with band energies, 5 runs (12 atoms, 784 k-points, spin-polarised): from 52 s (bands at 58 k-points) to 2.0 min (bands at 396 k-points) on 16 vCPUs (AMD EPYC), summing to 7.2 min.", "BoltzTraP2, band interpolation and Boltzmann transport, 3 runs (12 atoms, 20 bands): from 9 s (58 irreducible k-points) to 12 s (396 irreducible k-points) on 4 vCPUs (AMD EPYC), summing to 31 s.", "Together these used 2.0 vCPU-hours."]}}